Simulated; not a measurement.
{"formula": "Ba2ErSbO6", "space_group": "Fm-3m", "property": "Mössbauer parameters", "of": {"nucleus": "121Sb"}, "method": {"name": "r²SCAN", "program": "our DFT code", "known_error": "In our tests its isomer shifts missed 16 measured ones by 0.5 mm/s on average, and its quadrupole couplings missed 83 measured ones of various elements, three of them Sb's, by 10% in the median."}, "notes": ["The parameters are for atoms at rest. Velocities are for the γ ray of 37.13 keV.", "The isomer shift is against InSb, from the density at the nucleus by a straight line that is fitted to the measured shifts of 16 sites. In our tests that line put InSb itself at +0.47 mm/s, and not at zero. How well it ranks similar crystals hasn't been tested. Any hyperfine field from the 4f moments of Er is left out.", "The values leave out spin–orbit coupling.", "The remaining notes are on the crystal's structure and ground state.", "Er is calculated as trivalent, with its 4f electrons held in the core, so their moment and levels are left out. Its PAW file is pslibrary's, regenerated with an added f projector that was set by agreement with VASP.", "The gap in r²SCAN is usually too narrow, but the 4f levels that are left out, above all Pr's and Tb's, can really lie inside a wide gap, and make the real one narrower still.", "The ground state's values with spin–orbit coupling are our DFT code's without it, plus the changes that VASP finds in r²SCAN, since our DFT code can't add it with our PAW files that hold 4f electrons in the core."], "values": {"sites": {"Sb": {"isomer_shift_mm_per_s": 8.43, "quadrupole_coupling_mm_per_s": 0}}}, "structure": {"cell": {"a": 8.393}, "sites": [["Ba", "8c", 0.25, 0.25, 0.25], ["Er", "4a", 0, 0, 0], ["Sb", "4b", 0.5, 0.5, 0.5], ["O", "24e", 0.2626, 0, 0]], "relaxed_in": "r²SCAN", "starting_structure": "a measured one from the Crystallography Open Database"}, "ground_state": {"method": "r²SCAN", "program": "our DFT code", "energy_above_hull_meV_per_atom": 0, "magnetic_order_without_4f_moments": "none"}, "notes_on_the_results": {"notes": ["By Löwdin's projections, Sb's valence shell holds 0.94 s and 1.80 p electrons. These counts move charge from anions to cations, so they compare only between sites with like neighbours, and to about 0.03 electron. In a few test crystals an s electron was worth about −19 mm/s of shift, and a p electron +1."]}, "run_times": {"this_property": ["Our DFT code, r²SCAN single point with electric field gradients (10 atoms, 7×7×7 k-mesh): 6 s on 4 vCPUs (AMD EPYC).", "Our DFT code, r²SCAN single point (10 atoms, 7×7×7 k-mesh): 8 s on 4 vCPUs (AMD EPYC).", "Together these used 56 vCPU-seconds."]}}